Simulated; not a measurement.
{"formula": "BaCa2RuO5", "space_group": "Immm", "property": "electric field gradients and quadrupole couplings", "method": {"name": "r²SCAN", "program": "dft", "known_error": "In our tests on 74 crystals, none a known magnet or with a U, 83 quadrupole couplings lay typically 10% from the measured ones, but small ones can be far off, and in four salts with nearly degenerate d orbitals Fe's Mössbauer splittings were mostly 1.6 to 3 times too large."}, "notes": ["The gradients are for atoms at rest. Vzz is the tensor's principal value of largest size. A coupling is the size of eQVzz/h, for the isotope's tabulated quadrupole moment Q (Stone, IAEA, INDC(NDS)-0833, 2021). A site's number counts its element's sites in the structure's order.", "The gradients are those of the magnetic state, whose order, uneven filling of the orbitals or slight distortion can give a site a gradient or an asymmetry that the structure's symmetry forbids. Where it makes a site's atoms differ, the largest is given. An NQR line leaves out the hyperfine field of that order, which would split it.", "The remaining notes are on the crystal's structure and ground state.", "Without a U, r²SCAN can turn an insulating oxide or halide with moments into a metal.", "r²SCAN can give a metal moments that are too large, or that the real one lacks, and can choose the wrong order."], "caution": "Some of these results are doubtful; see the notes after them.", "structure": {"cell": {"a": 3.872, "b": 5.803, "c": 11.128}, "sites": [["Ba", "2a", 0, 0, 0], ["Ca", "4j", 0.5, 0, 0.2878], ["Ru", "2c", 0.5, 0.5, 0], ["O", "2d", 0.5, 0, 0.5], ["O", "8l", 0, 0.2356, 0.3661]], "relaxed_in": "r²SCAN", "starting_structure": "a calculated one, made by putting other elements into a structure from the Materials Project or the Crystallography Open Database and relaxing it with the learned potential PET-OMat"}, "values": {"sites": {"Ba": {"Vzz_1e21_V_per_m2": 13.9, "asymmetry": 0.03, "isotope": "137Ba", "quadrupole_coupling_size_MHz": 79.6, "highest_NQR_line_MHz": 39.8}, "Ca": {"Vzz_1e21_V_per_m2": -2.44, "asymmetry": 0.82, "isotope": "43Ca", "quadrupole_coupling_size_MHz": 2.4, "highest_NQR_line_MHz": 0.478}, "Ru": {"Vzz_1e21_V_per_m2": -10.3, "asymmetry": 0.39, "isotope": "101Ru", "quadrupole_coupling_size_MHz": 114, "highest_NQR_line_MHz": 33.4}, "O1": {"Vzz_1e21_V_per_m2": 8.95, "asymmetry": 0.12, "Vzz_axis": "along a (towards a neighbouring Ru)", "isotope": "17O", "quadrupole_coupling_size_MHz": 5.54, "highest_NQR_line_MHz": 1.66}, "O2": {"Vzz_1e21_V_per_m2": 5.83, "asymmetry": 0.17, "Vzz_axis": "towards a neighbouring Ru", "isotope": "17O", "quadrupole_coupling_size_MHz": 3.61, "highest_NQR_line_MHz": 1.08}}}, "ground_state": {"method": "r²SCAN", "program": "dft", "energy_above_hull_meV_per_atom": 39, "magnetic_order": "antiferromagnetic"}, "notes_on_the_results": {"notes": ["By Löwdin's projections, O1's p orbital along the axis of Vzz holds 1.51 electrons, and the two across it 1.72 each on average; O2's p orbital along the axis of Vzz holds 1.56 electrons, and the two across it 1.72 each on average. These counts move charge from anions to cations, so they compare only between sites with like neighbours, and to about 0.03 electron. In our tests such counts followed large changes of a gradient, but not always those of about 10%.", "At Ba, Ca and Ru, a coarser mesh of k-points may change the gradient by up to a quarter, or by 0.04 × 10²¹ V/m² where it is small.", "Where the asymmetry is near 1, Vzz's sign and axis say little.", "The remaining notes are on the crystal's structure and ground state.", "The ground state leaves out spin–orbit coupling, which is strong on Ru, and can change or remove the moments, and with them the order and any gap."]}, "run_times": {"this_property": ["r²SCAN single point with electric field gradients, 2 runs (18 atoms, spin-polarised): 39 s (432 k-points) and 55 s (800 k-points) on 16 vCPUs (AMD EPYC).", "r²SCAN single point (18 atoms, 432 k-points, spin-polarised): 53 s on 16 vCPUs (AMD EPYC).", "Together these used 39 vCPU-minutes."]}}